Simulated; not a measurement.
{"formula": "Y4ScSe5", "space_group": "I4/m", "property": "optical response and colour of a metal", "method": {"name": "r²SCAN", "program": "dft", "known_error": "In our tests on 21 metals, its reflectance near 633 nm missed the measured one by 4 percentage points in the median, but by 19 to 28 in copper, TiN and AuAl₂, and in an earlier test by 38 in VN."}, "notes": ["The spectrum is that of independent particles, without local fields or spin–orbit coupling. The free electrons' damping isn't calculated, but taken as 0.1 eV. The transitions between bands are smeared by 0.1 eV, and their lifetimes, which would smooth peaks and dips, are left out.", "A reflectance is a flat surface's at normal incidence, and the colour is that of its mirror reflection in daylight. They and ε are means over polarisations. The film is free-standing and has that mean ε, and the sunlight is AM1.5G. The sphere is far smaller than the wavelength, and a value for a range is a mean over photon energy. The dip is the lowest clear local minimum from 390 to 750 nm, and its place is only rough.", "The lowest plasmon is taken as the first energy at which ε₁ rises through zero with an ε₂ under 2, or under 5 if that zero is sharp. The strongest peak of energy loss can lie far higher."], "structure": {"cell": {"a": 9.019, "c": 5.71}, "sites": [["Y", "8h", 0.1967, 0.404, 0], ["Sc", "2a", 0, 0, 0], ["Se", "2b", 0, 0, 0.5], ["Se", "8h", 0.0996, 0.7094, 0]], "relaxed_in": "r²SCAN", "starting_structure": "a calculated one from the Alexandria database"}, "values": {"unscreened_plasma_energy_of_free_electrons_eV": 5.67, "least_unscreened_plasma_energy_over_polarisations_eV": 5.58, "polarisation_of_plasmon_and_onset": "none, as they are those of the mean ε", "lowest_plasmon_eV": 2.72, "interband_onset_eV": null, "width_of_clear_window_above_plasmon_eV": 0.0, "reflectance_percent": {"450 nm": 16, "550 nm": 54, "633 nm": 72, "650 nm": 74}, "permittivity_at_633_nm": {"ε1": -5.1, "ε2": 2.5}, "dip_in_reflectance": {"wavelength_nm": 400, "reflectance_percent": 6}, "interband_ε2": {"0.5 eV": 12, "0.75 eV": 4.7, "1 eV": 3.2, "1.25 eV": 2.6, "1.5 eV": 2.4, "2 eV": 2.1, "3 eV": 1.2, "5 eV": 6.4}, "plasmonic_quality_−ε1/ε2_at_633_nm": 2.0, "colour_CIELAB": {"L*": 79, "a*": 2, "b*": 48, "C*": 48}, "sunlight_absorbed_by_an_opaque_piece_percent": 31, "daylight_through_a_10_nm_film_percent": 76, "width_of_hyperbolic_range_eV": 0.0, "absorption_of_a_small_sphere_in_water_um2_per_um3": {"400 to 700 nm": 51, "700 to 1350 nm": 6.1}, "mean_interband_ε2_from_800_to_2500_nm": 4.1}, "ground_state": {"method": "r²SCAN", "program": "dft", "energy_above_hull_meV_per_atom": 19, "magnetic_order": "none"}, "notes_on_the_results": {"notes": ["The free electrons' plasma energy is 5.67 eV (5.6 across c and 5.8 along c). With the transitions between bands, the lowest plasmon lies at 2.72 eV, where the mean ε₁ rises through zero and ε₂, with the free electrons' part, is 1.6. By axis, the lowest plasmons are: 2.73 eV across c and 2.72 eV along c.", "The mean ε₂ of the transitions between bands is already over 1 at 0.3 eV, the lowest energy that is looked at, so no onset is given. But it falls under 1 higher up. Counting only energies below 5 eV, it stays there longest from 3.28 eV, and that stretch ends at 3.61 eV. It is over 1 at the plasmon, so no clear window, in which it would stay under 1, opens there.", "At 633 nm, depending on the polarisation, it reflects 73% across c and 70% along c, a contrast of 2 points by the unrounded values.", "Between 0.5 and 5 eV, a small sphere of it in water absorbs with its most prominent peak at 2.15 eV, where its cross-section for each volume is 101 μm² per μm³ and ε is −3.2 + 2.2i for the polarisation that absorbs most. The sphere's plasmon needs ε₁ near −3.5 and a small ε₂.", "From 7.42 eV to 7.50 eV, ε₁ is negative for one polarisation and positive for another. But to count as hyperbolic it has to be larger in size than ε₂ in both, and no such range is 0.05 eV wide. Within that stretch it comes nearest at 7.49 eV, where ε is 0.06 + 7.8i across c and −0.06 + 7.4i along c."]}, "run_times": {"this_property": ["r²SCAN single point with independent-particle optics (10 atoms, 256 k-points, 128-point k-mesh for the optics, 161 bands, k·p interpolation between the k-points): 2.1 min on 4 vCPUs (Intel Xeon)."]}}